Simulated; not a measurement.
{"formula": "Cu2MnIn", "space_group": "Fm-3m", "property": "relaxed structure and ground state", "method": {"name": "PBE+D3", "program": "dft", "in_general": "The crystal is relaxed with density functional theory in a plane-wave PAW code, using PBE+D3, with spin. That is PBE, a GGA functional, with the D3(BJ) correction for dispersion forces. DFT starts from a learned potential's guess (PET-MAD or PET-OMat) where that lies near the starting structure, and from the starting structure too where the guess goes far. A few collinear magnetic orders are tried wherever a moment survives, and the relaxation keeps the starting symmetry unless such an order lowers it. All this is at 0 K, for perfectly ordered crystals, without zero-point energy, spin–orbit coupling or a Hubbard U."}, "values": {"volume_Å3_per_atom": 14.26, "density_g_per_cm3": 8.64, "formation_energy_eV_per_atom": 0.097, "band_gap_eV": 0.0, "magnetic_order": "ferromagnetic", "net_spin_moment_μB_per_formula_unit": 3.67, "largest_atomic_spin_moment_μB": 3.54}, "structure": {"cell": {"a": 6.11}, "sites": [["Cu", "8c", 0.25, 0.25, 0.25], ["Mn", "4a", 0, 0, 0], ["In", "4b", 0.5, 0.5, 0.5]], "relaxed_in": "PBE+D3", "starting_structure": "a measured one from the Crystallography Open Database", "before_relaxation": {"space_group": "Fm-3m", "cell": {"a": 6.187}, "sites": [["Cu", "8c", 0.25, 0.25, 0.25], ["Mn", "4a", 0, 0, 0], ["In", "4b", 0.5, 0.5, 0.5]]}}, "measured": ["Measured at an unlisted temperature: a = 6.187 Å (Physica Status Solidi, Sectio A: Applied Research 3, 959, 1970; COD 1524976). The relaxed volume is 3.7% smaller."], "notes_on_the_results": {"notes": ["Relaxed Cu₂MnIn: space group Fm-3m, 4 atoms in the primitive cell, 14.26 Å³ per atom, 8.64 g/cm³", "Neighbours: Cu has 4 In at 2.65 Å, 4 Mn at 2.65 Å and 6 Cu at 3.06 Å. Mn has 8 Cu at 2.65 Å and 6 In at 3.06 Å. In has 8 Cu at 2.65 Å and 6 Mn at 3.06 Å.", "Formation energy: 0.097 eV per atom, from fcc Cu (space group Fm-3m), antiferromagnetic γ-Mn (space group I4/mmm, not its usual form) and fcc In (space group Fm-3m, not its usual form).", "Magnetism: ferromagnetic, with a net moment of 3.67 μB per formula unit (μ₀M = 0.749 T). The moments within atomic spheres, whose radii are about 0.4 of each atom's shortest bond and so grow with it, are Cu 0.03, Mn 3.54, In −0.04 μB.", "This is the lowest state found from five collinear starts. On the structure relaxed from parallel spins, rougher runs with fewer k-points give the states these energies in meV per Mn, by the share of Mn–Mn pairs that are opposed: parallel, 0; 1/3 at 4.32 Å and 1/3 at 6.11 Å, +45; 2/3 at 4.32 Å and none at 6.11 Å, +88; half at 4.32 Å and all at 6.11 Å, +162. With each relaxed and with the full k-points, the best other state of short period lies 80 meV per Mn higher. An order that turns over less often, as with two layers up and two down, or unevenly, as with one spin in four, lies closer to parallel spins, at +45 meV per Mn in the rougher runs, but isn't counted as the best other state. The list leaves out further states, from +167 up.", "Band gap (PBE+D3): none, so it is a metal. The density of states at the Fermi level, averaged over about 0.1 eV, is 0.34 per eV per atom. Its spin polarisation is 6%, in favour of the minority spin."]}, "run_times": {"this_calculation": ["PBE+D3 single point, 7 runs (spin-polarised): from 4 s (4 atoms, 6×6×6 k-mesh) to 13 s (16 atoms, 128 k-points, light settings) on 4 vCPUs (AMD EPYC), summing to 59 s.", "PBE+D3 relaxation, 3 runs (spin-polarised, 5 steps): from 7 s (4 atoms, 9×9×9 k-mesh) to 16 s (4 atoms, 16×16×16 k-mesh) on 4 vCPUs (AMD EPYC), summing to 36 s.", "PBE+D3 single point with band energies (4 atoms, 16×16×16 k-mesh, bands at 132 k-points, spin-polarised): 8 s on 4 vCPUs (AMD EPYC).", "s-dftd3, D3 dispersion energies at several volumes (4 atoms): 1 s on 4 vCPUs (AMD EPYC).", "Together these used 6.9 vCPU-minutes."]}}